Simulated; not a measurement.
{"series": "X–H + HCl → X–Cl + H₂ (X is the site's own atom), at the dangling bond that H123 leaves in a stack of SiO₂ on Si(110), and in stacks of the same bonding, by the channel's share of Ge", "what_changes": "the channel's share of Ge", "about": "These values are gathered from the members' own records, and the series may have further members that aren't given here. A pair of members is compared in the methods that have both. The methods disagree on it if two put it in opposite orders, each by more than any stated margin, and it's otherwise too close to tell if one is within that margin. Signs are counted likewise. A percentage is null where the mean size is within the margin. Agreement between methods doesn't show that they're right.", "quantities": [{"quantity": "the barrier from the start, in eV", "methods_and_checks": ["Plane-wave PAW DFT, with waves that fade out about a cutoff of 510 eV and end at 561, the one k-point (¼, ¼, ¼) and 0.01 eV of Gaussian smearing. A learned potential proposed each route, and r²SCAN and HSE06 each relaxed its ends and its elastic band, unless a member's note says otherwise. The other hybrids are single points on HSE06's path, and the other functionals on r²SCAN's. Each member has its own lowest route, so the partner atoms can differ, as well as what the series changes. A route has a start and an end. Each is this route's own local minimum, with the reactants or the products side by side, and their lowest form can lie well under it. A site alone was relaxed once from the clean stack's structure, with no search for lower forms. Against 10 measured activation energies of H₂'s reaction with dangling bonds and of the H's loss, with zero-point terms, HSE06 was 0.35 eV off on average (16% of their size). That missed our marks, but beat predicting no change between like cases. The others' mean misses were: HISS 0.36 eV (17%), r²SCAN 0.39 eV (18%). At the Si and Ge of a channel, its barriers counted from H₂ in the gas were on average 0.33 eV too low (21%), and its energies to free an H atom 0.48 eV too high (18%). Some of the measured barriers count from H₂ dissolved in the oxide, which could move that first error by 0.1 eV (6%) either way. Those are all in Si, SiGe, SiC or SiO₂, and no other material's, passivant's or step's energy was checked."], "members": [{"member": "0%: a dangling bond on Si, backed by two O and one Si, with Si", "note": "In r²SCAN another route's end, with the products placed otherwise, lies 0.40 eV under this one's, so the barrier from there is that much higher.", "HSE06": 1.34, "HISS": 1.47, "r²SCAN": 1.27, "r²SCAN+rVV10": 1.27, "RPBE": 1.27}, {"member": "25%: a dangling bond on Si, backed by two O and one Si, with Si₀.₇₅Ge₀.₂₅", "note": "In r²SCAN another route's end, with the products placed otherwise, lies 0.39 eV under this one's, so the barrier from there is that much higher.", "HSE06": 1.33, "HISS": 1.47, "r²SCAN": 1.27, "r²SCAN+rVV10": 1.27, "RPBE": 1.26}], "agreement": {"margin": 0.05, "all methods": {"on_each_member's_sign": {"agree": 2, "disagree": 0}, "on_each_pair's_order": {"agree": 0, "disagree": 0, "too_close_to_tell": 1}}, "HISS against HSE06": {"on_each_member's_sign": {"agree": 2, "disagree": 0}, "on_each_pair's_order": {"agree": 0, "disagree": 0, "too_close_to_tell": 1}, "mean_difference": 0.135, "mean_absolute_difference_as_percent_of_the_mean_size": 10.1, "mean_absolute_difference_in_changes_between_members_as_percent_of_their_mean_size": null}, "r²SCAN against HSE06": {"on_each_member's_sign": {"agree": 2, "disagree": 0}, "on_each_pair's_order": {"agree": 0, "disagree": 0, "too_close_to_tell": 1}, "mean_difference": -0.065, "mean_absolute_difference_as_percent_of_the_mean_size": 4.9, "mean_absolute_difference_in_changes_between_members_as_percent_of_their_mean_size": null}, "r²SCAN+rVV10 against HSE06": {"on_each_member's_sign": {"agree": 2, "disagree": 0}, "on_each_pair's_order": {"agree": 0, "disagree": 0, "too_close_to_tell": 1}, "mean_difference": -0.065, "mean_absolute_difference_as_percent_of_the_mean_size": 4.9, "mean_absolute_difference_in_changes_between_members_as_percent_of_their_mean_size": null}, "RPBE against HSE06": {"on_each_member's_sign": {"agree": 2, "disagree": 0}, "on_each_pair's_order": {"agree": 0, "disagree": 0, "too_close_to_tell": 1}, "mean_difference": -0.07, "mean_absolute_difference_as_percent_of_the_mean_size": 5.2, "mean_absolute_difference_in_changes_between_members_as_percent_of_their_mean_size": null}}}, {"quantity": "the reverse barrier, in eV", "methods_and_checks": ["Plane-wave PAW DFT, with waves that fade out about a cutoff of 510 eV and end at 561, the one k-point (¼, ¼, ¼) and 0.01 eV of Gaussian smearing. A learned potential proposed each route, and r²SCAN and HSE06 each relaxed its ends and its elastic band, unless a member's note says otherwise. The other hybrids are single points on HSE06's path, and the other functionals on r²SCAN's. Each member has its own lowest route, so the partner atoms can differ, as well as what the series changes. A route has a start and an end. Each is this route's own local minimum, with the reactants or the products side by side, and their lowest form can lie well under it. A site alone was relaxed once from the clean stack's structure, with no search for lower forms. Against 10 measured activation energies of H₂'s reaction with dangling bonds and of the H's loss, with zero-point terms, HSE06 was 0.35 eV off on average (16% of their size). That missed our marks, but beat predicting no change between like cases. The others' mean misses were: HISS 0.36 eV (17%), r²SCAN 0.39 eV (18%). At the Si and Ge of a channel, its barriers counted from H₂ in the gas were on average 0.33 eV too low (21%), and its energies to free an H atom 0.48 eV too high (18%). Some of the measured barriers count from H₂ dissolved in the oxide, which could move that first error by 0.1 eV (6%) either way. Those are all in Si, SiGe, SiC or SiO₂, and no other material's, passivant's or step's energy was checked."], "members": [{"member": "0%: a dangling bond on Si, backed by two O and one Si, with Si", "note": "In r²SCAN another route's end, with the products placed otherwise, lies 0.40 eV under this one's, so the barrier from there is that much higher.", "HSE06": 1.61, "HISS": 1.74, "r²SCAN": 1.61, "r²SCAN+rVV10": 1.63, "RPBE": 1.53}, {"member": "25%: a dangling bond on Si, backed by two O and one Si, with Si₀.₇₅Ge₀.₂₅", "note": "In r²SCAN another route's end, with the products placed otherwise, lies 0.39 eV under this one's, so the barrier from there is that much higher.", "HSE06": 1.62, "HISS": 1.74, "r²SCAN": 1.62, "r²SCAN+rVV10": 1.64, "RPBE": 1.54}], "agreement": {"margin": 0.05, "all methods": {"on_each_member's_sign": {"agree": 2, "disagree": 0}, "on_each_pair's_order": {"agree": 0, "disagree": 0, "too_close_to_tell": 1}}, "HISS against HSE06": {"on_each_member's_sign": {"agree": 2, "disagree": 0}, "on_each_pair's_order": {"agree": 0, "disagree": 0, "too_close_to_tell": 1}, "mean_difference": 0.125, "mean_absolute_difference_as_percent_of_the_mean_size": 7.7, "mean_absolute_difference_in_changes_between_members_as_percent_of_their_mean_size": null}, "r²SCAN against HSE06": {"on_each_member's_sign": {"agree": 2, "disagree": 0}, "on_each_pair's_order": {"agree": 0, "disagree": 0, "too_close_to_tell": 1}, "mean_difference": 0.0, "mean_absolute_difference_as_percent_of_the_mean_size": 0.0, "mean_absolute_difference_in_changes_between_members_as_percent_of_their_mean_size": null}, "r²SCAN+rVV10 against HSE06": {"on_each_member's_sign": {"agree": 2, "disagree": 0}, "on_each_pair's_order": {"agree": 0, "disagree": 0, "too_close_to_tell": 1}, "mean_difference": 0.02, "mean_absolute_difference_as_percent_of_the_mean_size": 1.2, "mean_absolute_difference_in_changes_between_members_as_percent_of_their_mean_size": null}, "RPBE against HSE06": {"on_each_member's_sign": {"agree": 2, "disagree": 0}, "on_each_pair's_order": {"agree": 0, "disagree": 0, "too_close_to_tell": 1}, "mean_difference": -0.08, "mean_absolute_difference_as_percent_of_the_mean_size": 5.0, "mean_absolute_difference_in_changes_between_members_as_percent_of_their_mean_size": null}}}, {"quantity": "the reaction energy, in eV", "methods_and_checks": ["Plane-wave PAW DFT, with waves that fade out about a cutoff of 510 eV and end at 561, the one k-point (¼, ¼, ¼) and 0.01 eV of Gaussian smearing. A learned potential proposed each route, and r²SCAN and HSE06 each relaxed its ends and its elastic band, unless a member's note says otherwise. The other hybrids are single points on HSE06's path, and the other functionals on r²SCAN's. Each member has its own lowest route, so the partner atoms can differ, as well as what the series changes. A route has a start and an end. Each is this route's own local minimum, with the reactants or the products side by side, and their lowest form can lie well under it. A site alone was relaxed once from the clean stack's structure, with no search for lower forms. Against 10 measured activation energies of H₂'s reaction with dangling bonds and of the H's loss, with zero-point terms, HSE06 was 0.35 eV off on average (16% of their size). That missed our marks, but beat predicting no change between like cases. The others' mean misses were: HISS 0.36 eV (17%), r²SCAN 0.39 eV (18%). At the Si and Ge of a channel, its barriers counted from H₂ in the gas were on average 0.33 eV too low (21%), and its energies to free an H atom 0.48 eV too high (18%). Some of the measured barriers count from H₂ dissolved in the oxide, which could move that first error by 0.1 eV (6%) either way. Those are all in Si, SiGe, SiC or SiO₂, and no other material's, passivant's or step's energy was checked."], "members": [{"member": "0%: a dangling bond on Si, backed by two O and one Si, with Si", "note": "In r²SCAN another route's end, with the products placed otherwise, lies 0.40 eV under this one's, so the barrier from there is that much higher.", "HSE06": -0.27, "HISS": -0.26, "r²SCAN": -0.34, "r²SCAN+rVV10": -0.36, "RPBE": -0.25}, {"member": "25%: a dangling bond on Si, backed by two O and one Si, with Si₀.₇₅Ge₀.₂₅", "note": "In r²SCAN another route's end, with the products placed otherwise, lies 0.39 eV under this one's, so the barrier from there is that much higher.", "HSE06": -0.29, "HISS": -0.28, "r²SCAN": -0.36, "r²SCAN+rVV10": -0.37, "RPBE": -0.28}], "agreement": {"margin": 0.05, "all methods": {"on_each_member's_sign": {"agree": 2, "disagree": 0}, "on_each_pair's_order": {"agree": 0, "disagree": 0, "too_close_to_tell": 1}}, "HISS against HSE06": {"on_each_member's_sign": {"agree": 2, "disagree": 0}, "on_each_pair's_order": {"agree": 0, "disagree": 0, "too_close_to_tell": 1}, "mean_difference": 0.01, "mean_absolute_difference_as_percent_of_the_mean_size": 3.6, "mean_absolute_difference_in_changes_between_members_as_percent_of_their_mean_size": null}, "r²SCAN against HSE06": {"on_each_member's_sign": {"agree": 2, "disagree": 0}, "on_each_pair's_order": {"agree": 0, "disagree": 0, "too_close_to_tell": 1}, "mean_difference": -0.07, "mean_absolute_difference_as_percent_of_the_mean_size": 25.0, "mean_absolute_difference_in_changes_between_members_as_percent_of_their_mean_size": null}, "r²SCAN+rVV10 against HSE06": {"on_each_member's_sign": {"agree": 2, "disagree": 0}, "on_each_pair's_order": {"agree": 0, "disagree": 0, "too_close_to_tell": 1}, "mean_difference": -0.085, "mean_absolute_difference_as_percent_of_the_mean_size": 30.4, "mean_absolute_difference_in_changes_between_members_as_percent_of_their_mean_size": null}, "RPBE against HSE06": {"on_each_member's_sign": {"agree": 2, "disagree": 0}, "on_each_pair's_order": {"agree": 0, "disagree": 0, "too_close_to_tell": 1}, "mean_difference": 0.015, "mean_absolute_difference_as_percent_of_the_mean_size": 5.4, "mean_absolute_difference_in_changes_between_members_as_percent_of_their_mean_size": null}}}, {"quantity": "the top's height over the separated reactants, with the site neutral, any molecule in the gas and any carrier at the band edge of the material that each member names, in eV", "methods_and_checks": ["Plane-wave PAW DFT, with waves that fade out about a cutoff of 510 eV and end at 561, the one k-point (¼, ¼, ¼) and 0.01 eV of Gaussian smearing. A learned potential proposed each route, and r²SCAN and HSE06 each relaxed its ends and its elastic band, unless a member's note says otherwise. The other hybrids are single points on HSE06's path, and the other functionals on r²SCAN's. Each member has its own lowest route, so the partner atoms can differ, as well as what the series changes. A route has a start and an end. Each is this route's own local minimum, with the reactants or the products side by side, and their lowest form can lie well under it. A site alone was relaxed once from the clean stack's structure, with no search for lower forms. Against 10 measured activation energies of H₂'s reaction with dangling bonds and of the H's loss, with zero-point terms, HSE06 was 0.35 eV off on average (16% of their size). That missed our marks, but beat predicting no change between like cases. The others' mean misses were: HISS 0.36 eV (17%), r²SCAN 0.39 eV (18%). At the Si and Ge of a channel, its barriers counted from H₂ in the gas were on average 0.33 eV too low (21%), and its energies to free an H atom 0.48 eV too high (18%). Some of the measured barriers count from H₂ dissolved in the oxide, which could move that first error by 0.1 eV (6%) either way. Those are all in Si, SiGe, SiC or SiO₂, and no other material's, passivant's or step's energy was checked."], "members": [{"member": "0%: a dangling bond on Si, backed by two O and one Si, with Si", "note": "In r²SCAN another route's end, with the products placed otherwise, lies 0.40 eV under this one's, so the barrier from there is that much higher.", "HSE06": 1.86, "HISS": 1.91, "r²SCAN": 1.58, "r²SCAN+rVV10": 1.3, "RPBE": 2.37}, {"member": "25%: a dangling bond on Si, backed by two O and one Si, with Si₀.₇₅Ge₀.₂₅", "note": "In r²SCAN another route's end, with the products placed otherwise, lies 0.39 eV under this one's, so the barrier from there is that much higher.", "HSE06": 1.87, "HISS": 1.9, "r²SCAN": 1.58, "r²SCAN+rVV10": 1.3, "RPBE": 2.39}], "agreement": {"margin": 0.05, "all methods": {"on_each_member's_sign": {"agree": 2, "disagree": 0}, "on_each_pair's_order": {"agree": 0, "disagree": 0, "too_close_to_tell": 1}}, "HISS against HSE06": {"on_each_member's_sign": {"agree": 2, "disagree": 0}, "on_each_pair's_order": {"agree": 0, "disagree": 0, "too_close_to_tell": 1}, "mean_difference": 0.04, "mean_absolute_difference_as_percent_of_the_mean_size": 2.1, "mean_absolute_difference_in_changes_between_members_as_percent_of_their_mean_size": null}, "r²SCAN against HSE06": {"on_each_member's_sign": {"agree": 2, "disagree": 0}, "on_each_pair's_order": {"agree": 0, "disagree": 0, "too_close_to_tell": 1}, "mean_difference": -0.285, "mean_absolute_difference_as_percent_of_the_mean_size": 15.3, "mean_absolute_difference_in_changes_between_members_as_percent_of_their_mean_size": null}, "r²SCAN+rVV10 against HSE06": {"on_each_member's_sign": {"agree": 2, "disagree": 0}, "on_each_pair's_order": {"agree": 0, "disagree": 0, "too_close_to_tell": 1}, "mean_difference": -0.565, "mean_absolute_difference_as_percent_of_the_mean_size": 30.3, "mean_absolute_difference_in_changes_between_members_as_percent_of_their_mean_size": null}, "RPBE against HSE06": {"on_each_member's_sign": {"agree": 2, "disagree": 0}, "on_each_pair's_order": {"agree": 0, "disagree": 0, "too_close_to_tell": 1}, "mean_difference": 0.515, "mean_absolute_difference_as_percent_of_the_mean_size": 27.6, "mean_absolute_difference_in_changes_between_members_as_percent_of_their_mean_size": null}}}, {"quantity": "the reaction energy between the separated reactants and products, in eV", "methods_and_checks": ["Plane-wave PAW DFT, with waves that fade out about a cutoff of 510 eV and end at 561, the one k-point (¼, ¼, ¼) and 0.01 eV of Gaussian smearing. A learned potential proposed each route, and r²SCAN and HSE06 each relaxed its ends and its elastic band, unless a member's note says otherwise. The other hybrids are single points on HSE06's path, and the other functionals on r²SCAN's. Each member has its own lowest route, so the partner atoms can differ, as well as what the series changes. A route has a start and an end. Each is this route's own local minimum, with the reactants or the products side by side, and their lowest form can lie well under it. A site alone was relaxed once from the clean stack's structure, with no search for lower forms. Against 10 measured activation energies of H₂'s reaction with dangling bonds and of the H's loss, with zero-point terms, HSE06 was 0.35 eV off on average (16% of their size). That missed our marks, but beat predicting no change between like cases. The others' mean misses were: HISS 0.36 eV (17%), r²SCAN 0.39 eV (18%). At the Si and Ge of a channel, its barriers counted from H₂ in the gas were on average 0.33 eV too low (21%), and its energies to free an H atom 0.48 eV too high (18%). Some of the measured barriers count from H₂ dissolved in the oxide, which could move that first error by 0.1 eV (6%) either way. Those are all in Si, SiGe, SiC or SiO₂, and no other material's, passivant's or step's energy was checked."], "members": [{"member": "0%: a dangling bond on Si, backed by two O and one Si, with Si", "note": "In r²SCAN another route's end, with the products placed otherwise, lies 0.40 eV under this one's, so the barrier from there is that much higher.", "HSE06": -0.22, "HISS": -0.28, "r²SCAN": -0.45, "r²SCAN+rVV10": -0.64, "RPBE": 0.12}, {"member": "25%: a dangling bond on Si, backed by two O and one Si, with Si₀.₇₅Ge₀.₂₅", "note": "In r²SCAN another route's end, with the products placed otherwise, lies 0.39 eV under this one's, so the barrier from there is that much higher.", "HSE06": -0.22, "HISS": -0.28, "r²SCAN": -0.46, "r²SCAN+rVV10": -0.65, "RPBE": 0.12}], "agreement": {"margin": 0.05, "all methods": {"on_each_member's_sign": {"agree": 0, "disagree": 2}, "on_each_pair's_order": {"agree": 0, "disagree": 0, "too_close_to_tell": 1}}, "HISS against HSE06": {"on_each_member's_sign": {"agree": 2, "disagree": 0}, "on_each_pair's_order": {"agree": 0, "disagree": 0, "too_close_to_tell": 1}, "mean_difference": -0.06, "mean_absolute_difference_as_percent_of_the_mean_size": 27.3, "mean_absolute_difference_in_changes_between_members_as_percent_of_their_mean_size": null}, "r²SCAN against HSE06": {"on_each_member's_sign": {"agree": 2, "disagree": 0}, "on_each_pair's_order": {"agree": 0, "disagree": 0, "too_close_to_tell": 1}, "mean_difference": -0.235, "mean_absolute_difference_as_percent_of_the_mean_size": 106.8, "mean_absolute_difference_in_changes_between_members_as_percent_of_their_mean_size": null}, "r²SCAN+rVV10 against HSE06": {"on_each_member's_sign": {"agree": 2, "disagree": 0}, "on_each_pair's_order": {"agree": 0, "disagree": 0, "too_close_to_tell": 1}, "mean_difference": -0.425, "mean_absolute_difference_as_percent_of_the_mean_size": 193.2, "mean_absolute_difference_in_changes_between_members_as_percent_of_their_mean_size": null}, "RPBE against HSE06": {"on_each_member's_sign": {"agree": 0, "disagree": 2}, "on_each_pair's_order": {"agree": 0, "disagree": 0, "too_close_to_tell": 1}, "mean_difference": 0.34, "mean_absolute_difference_as_percent_of_the_mean_size": 154.5, "mean_absolute_difference_in_changes_between_members_as_percent_of_their_mean_size": null}}}]}